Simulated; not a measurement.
{"formula": "La2NiRuO6", "space_group": "P2_1/c", "property": "Raman spectrum", "method": {"name": "harmonic modes at Γ, from force constants by displacements in r²SCAN+U", "program": "The DFT code, with our own scripts for the modes and their symmetries", "known_error": "In our tests on 11 magnets with a gap, ten of them with a U, half of 62 measured Raman lines were met within 1.2%, and nine in ten within 3.8%."}, "notes": ["Only a few kinds of bond are examined in naming a mode's motion, so it may also stretch others.", "Scattering by magnons is left out.", "The remaining notes are on the crystal's structure and ground state.", "r²SCAN+U can choose the wrong magnetic order, or give one to a crystal that really has none."], "caution": "The crystal's structure or ground state is in some doubt; see the notes after the results.", "values": {"lines_allowed_by_symmetry": 24, "strongest_line_cm-1": null, "strongest_line_percent_of_area": null, "strongest_line_efficiency_1e-9_per_cm_per_sr": null, "total_efficiency_1e-9_per_cm_per_sr": null, "lines": [{"frequency_cm-1": 91, "symmetry": "Bg", "kinetic_energy_and_motion": "La 97%"}, {"frequency_cm-1": 91, "symmetry": "Ag", "kinetic_energy_and_motion": "La 94%"}, {"frequency_cm-1": 135, "symmetry": "Ag", "kinetic_energy_and_motion": "La 93%"}, {"frequency_cm-1": 137, "symmetry": "Ag", "kinetic_energy_and_motion": "La 91%"}, {"frequency_cm-1": 139, "symmetry": "Bg", "kinetic_energy_and_motion": "La 92%"}, {"frequency_cm-1": 152, "symmetry": "Bg", "kinetic_energy_and_motion": "La 90%"}, {"frequency_cm-1": 187, "symmetry": "Bg", "kinetic_energy_and_motion": "O 93%"}, {"frequency_cm-1": 197, "symmetry": "Ag", "kinetic_energy_and_motion": "O 83%, La 17%"}, {"frequency_cm-1": 201, "symmetry": "Bg", "kinetic_energy_and_motion": "O 97%"}, {"frequency_cm-1": 229, "symmetry": "Ag", "kinetic_energy_and_motion": "O 98%"}, {"frequency_cm-1": 275, "symmetry": "Ag", "kinetic_energy_and_motion": "O 100%"}, {"frequency_cm-1": 314, "symmetry": "Bg", "kinetic_energy_and_motion": "O 94%"}, {"frequency_cm-1": 323, "symmetry": "Bg", "kinetic_energy_and_motion": "O 99%"}, {"frequency_cm-1": 325, "symmetry": "Ag", "kinetic_energy_and_motion": "O 98%"}, {"frequency_cm-1": 355, "symmetry": "Ag", "kinetic_energy_and_motion": "O 100%"}, {"frequency_cm-1": 381, "symmetry": "Bg", "kinetic_energy_and_motion": "O 99%"}, {"frequency_cm-1": 402, "symmetry": "Ag", "kinetic_energy_and_motion": "O 100%"}, {"frequency_cm-1": 425, "symmetry": "Ag", "kinetic_energy_and_motion": "O 100%; stretches Ni–O"}, {"frequency_cm-1": 442, "symmetry": "Bg", "kinetic_energy_and_motion": "O 99%; stretches Ni–O and Ru–O"}, {"frequency_cm-1": 443, "symmetry": "Ag", "kinetic_energy_and_motion": "O 100%; stretches Ru–O and Ni–O"}, {"frequency_cm-1": 472, "symmetry": "Bg", "kinetic_energy_and_motion": "O 100%"}, {"frequency_cm-1": 591, "symmetry": "Bg", "kinetic_energy_and_motion": "O 98%; stretches Ru–O and Ni–O"}, {"frequency_cm-1": 632, "symmetry": "Bg", "kinetic_energy_and_motion": "O 100%; stretches Ru–O and Ni–O"}, {"frequency_cm-1": 668, "symmetry": "Ag", "kinetic_energy_and_motion": "O 100%; stretches Ru–O and Ni–O"}], "optical_modes_by_where_symmetry_allows_them": {"Raman": "12Ag + 12Bg", "infrared": "17Au + 16Bu"}}, "structure": {"cell": {"a": 5.594, "b": 5.587, "c": 9.653, "beta": 125.23}, "sites": [["La", "4e", 0.2595, 0.0514, 0.7511], ["Ni", "2a", 0, 0, 0], ["Ru", "2d", 0.5, 0, 0.5], ["O", "4e", 0.1688, 0.0083, 0.2534], ["O", "4e", 0.2498, 0.6993, 0.0412], ["O", "4e", 0.3441, 0.2113, 0.0482]], "relaxed_in": "r²SCAN+U (U = 2.4 eV on Ni)", "starting_structure": "a measured one from the Crystallography Open Database"}, "ground_state": {"method": "r²SCAN+U", "program": "dft", "energy_above_hull_meV_per_atom": 0, "magnetic_order": "ferrimagnetic"}, "notes_on_the_results": {"notes": ["The lines' areas aren't calculated. The DFT code gives a magnet's only in a GGA, and in PBEsol without a U this one has no gap, or almost none.", "A separate calculation of its harmonic spectrum, by frozen waves, found no imaginary mode at its own wavevectors.", "The remaining notes are on the crystal's structure and ground state.", "Against the structure on which the magnetic orders were first compared, the lowest one's relaxation shifts atoms by up to 0.05 Å.", "The crystal has moments on Ru, which has no U, and in our tests on such compounds so narrow a gap in r²SCAN+U was typically a seventh of HSE06's.", "The ground state leaves out spin–orbit coupling, which is strong on Ru, and can change or remove the moments, and with them the order and any gap."]}, "run_times": {"this_property": ["r²SCAN+U finite-difference Γ-point phonons with their ground state (20 atoms, 150 k-points, spin-polarised): 49 min on 16 vCPUs (Intel Xeon).", "PBEsol single point (20 atoms, 36 k-points, spin-polarised): 10 s on 4 vCPUs (AMD EPYC).", "Together these used 13 vCPU-hours."]}}